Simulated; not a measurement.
{"formula": "Rh5Ge2Si", "space_group": "Pbam", "property": "Bader charges", "method": {"name": "r²SCAN, with Bader's analysis of the density", "program": "our DFT code", "known_error": "In our tests on over 100 crystals, our DFT code's and VASP's mean charges of an element differed by 0.01 e in the median, and by about 0.3 e at most, in perchlorates, where our DFT code's match a calculation with all the electrons."}, "notes": ["Sites are numbered by element in the order of the structure's list, and are given only where an element's atoms differ by 0.05 e or more.", "A Bader charge is not an oxidation state: in a salt it's usually smaller, and in an alloy it also counts how the atoms share the space.", "Our own script averages the atoms' charges, and gives any maximum of the density on a bond between two like atoms of a non-metal or metalloid to those atoms.", "Electrons between the atoms, as in an electride, count as an atom's unless the density has a maximum there."], "values": {"mean_charges_e": {"Rh": -0.44, "Ge": 0.52, "Si": 1.18}, "charges_of_unlike_sites_e": {"Rh1": -0.28, "Rh2": -0.43, "Rh3": -0.55}, "mean_basin_volumes_Å3": {"Rh": 15.5, "Ge": 12.1, "Si": 8.9}}, "structure": {"cell": {"a": 5.452, "b": 10.336, "c": 3.92}, "sites": [["Rh", "2a", 0, 0, 0], ["Rh", "4g", 0.1527, 0.2877, 0], ["Rh", "4h", 0.1631, 0.6041, 0.5], ["Ge", "4h", 0.0952, 0.8454, 0.5], ["Si", "2c", 0, 0.5, 0]], "relaxed_in": "r²SCAN", "starting_structure": "a calculated one from the Alexandria database"}, "ground_state": {"method": "r²SCAN", "program": "our DFT code", "energy_above_hull_meV_per_atom": 19, "magnetic_order": "none"}, "run_times": {"this_property": ["Our DFT code, r²SCAN single point with Bader charges (16 atoms, 420 k-points): 30 s on 16 vCPUs (AMD EPYC)."]}}